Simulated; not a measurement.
{"formula": "GaPO3Se", "space_group": "P1", "property": "Pockels effect", "method": {"name": "r²SCAN perturbation theory for χ⁽²⁾, the Raman tensors, the Born charges and the vibrations at Γ, in a clamped cell at 0 K and at low optical frequency", "program": "The DFT code, with our own scripts for combining those by Veithen, Gonze and Ghosez's formula", "known_error": "In our tests on ten bulk crystals with gaps over 1.5 eV in r²SCAN, a main entry was typically 16% from the measured one and 0.6 to 1.3 times it, but three or four times off against films of AlN and GaN, and other entries were rougher."}, "notes": ["r is in Voigt's notation, with x along a and y in the plane of a and b. Symmetry gives the entries that aren't listed, and all change sign in the inverted crystal.", "Each largest value is over all polarisations of the light and directions of the field. The field's sense, which isn't given, is the one that makes r positive, and its parts' signs follow that.", "A field E changes the refractive index n by −n³rE/2.", "The electrons' and the ions' parts are given for the six largest entries only.", "The remaining notes are on the crystal's structure and ground state.", "The gap in r²SCAN is typically 20 to 30% too narrow, by our tests."], "structure": {"cell": {"a": 4.867, "b": 5.015, "c": 5.562, "alpha": 112.66, "beta": 92.83, "gamma": 117.77}, "sites": [["Ga", "1a", 0, 0, 0], ["P", "1a", 0.7417, 0.4893, 0.2334], ["O", "1a", 0.4077, 0.2662, 0.2543], ["O", "1a", 0.7333, 0.7458, 0.1519], ["O", "1a", 0.8538, 0.2857, 0.0233], ["Se", "1a", 0.1256, 0.7389, 0.6113]], "relaxed_in": "r²SCAN", "starting_structure": "a calculated one from the Open Quantum Materials Database"}, "values": {"largest_r_pm_per_V": 2.87, "largest_n3r_pm_per_V": 15.1, "largest_n3r_over_the_permittivity_along_the_field_pm_per_V": 2.76, "of_the_largest_r": {"light_polarised": "at θ = 79° from z and φ = 143° from x", "field": "at θ = 41° from z and φ = −44° from x", "electrons_part_pm_per_V": 1.46, "ions_part_pm_per_V": 1.41, "clamped_permittivity_along_the_field": 5.93, "vibrations_that_give_most": [{"frequency_cm-1": 69, "part_pm_per_V": 1.27, "kinetic_energy": "61% on Se, 18% on O and 16% on Ga"}, {"frequency_cm-1": 251, "part_pm_per_V": -0.83, "kinetic_energy": "34% on Se, 33% on O and 32% on Ga"}, {"frequency_cm-1": 193, "part_pm_per_V": 0.63, "kinetic_energy": "48% on Ga, 27% on Se and 23% on O"}]}, "of_the_largest_n3r": {"light_polarised": "at θ = 59° from z and φ = 154° from x", "field": "at θ = 18° from z and φ = −60° from x", "refractive_index": 1.779, "r_pm_per_V": 2.69, "electrons_part_pm_per_V": 1.61, "ions_part_pm_per_V": 1.08, "vibrations_that_give_most": [{"frequency_cm-1": 251, "part_pm_per_V": -1.4, "kinetic_energy": "34% on Se, 33% on O and 32% on Ga"}, {"frequency_cm-1": 69, "part_pm_per_V": 0.9, "kinetic_energy": "61% on Se, 18% on O and 16% on Ga"}]}, "of_the_largest_n3r_over_the_permittivity": {"light_polarised": "at θ = 82° from z and φ = 142° from x", "field": "at θ = 63° from z and φ = −53° from x", "refractive_index": 1.714, "r_pm_per_V": 2.67, "electrons_part_pm_per_V": 1.47, "ions_part_pm_per_V": 1.2, "clamped_permittivity_along_the_field": 4.86, "vibrations_that_give_most": [{"frequency_cm-1": 69, "part_pm_per_V": 1.22, "kinetic_energy": "61% on Se, 18% on O and 16% on Ga"}, {"frequency_cm-1": 320, "part_pm_per_V": 0.26, "kinetic_energy": "54% on O, 18% on Ga, 16% on P and 13% on Se"}]}, "r_pm_per_V": {"r53": -1.54, "r31": -1.47, "r62": 1.46, "r21": 1.26, "r13": 1.17, "r63": -1.12, "r61": -0.88, "r41": -0.64, "r42": -0.49, "r52": -0.49, "r22": 0.44, "r11": 0.4, "r33": 0.35, "r43": -0.3, "r12": -0.22, "r51": -0.15, "r23": 0.04, "r32": 0.03}, "electrons_parts_pm_per_V": {"r53": -1.31, "r31": -1.02, "r62": 0.88, "r21": 0.98, "r13": 0.15, "r63": -0.55}, "ions_parts_pm_per_V": {"r53": -0.23, "r31": -0.44, "r62": 0.58, "r21": 0.28, "r13": 1.02, "r63": -0.58}, "refractive_indices_for_light_polarised": {"at θ = 82° from z and φ = −85° from x": 1.668, "at θ = 86° from z and φ = −176° from x": 1.74, "at θ = 9° from z and φ = 69° from x": 1.952}}, "ground_state": {"method": "r²SCAN", "program": "dft", "energy_above_hull_meV_per_atom": 87, "magnetic_order": "none"}, "notes_on_the_results": {"notes": ["The electrons' response keeps r²SCAN's own gap, which is about 3.6 eV on its k-mesh, though a mesh can miss the band edges. The cell is clamped, as above its acoustic resonances, so the part that a piezoelectric strain adds is left out."]}, "run_times": {"this_property": ["r²SCAN DFPT Raman tensors and χ⁽²⁾ with their ground state (6 atoms, 36 k-points, 5×5×5 k-mesh for the density and further k-points of its own for the field's response): 61 s on 16 vCPUs (Intel Xeon).", "r²SCAN DFPT Γ-point phonons, permittivity and Born charges with their ground state (6 atoms, 80 k-points, further k-points of its own for the field's response): 14 s on 16 vCPUs (AMD EPYC).", "Together these used 20 vCPU-minutes."]}}